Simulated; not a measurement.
{"formula": "Y5Ag3", "space_group": "P4/mmm", "property": "orbital make-up of the electronic states", "method": {"name": "r²SCAN, with Löwdin's projections of the states", "program": "our DFT code", "known_error": "In our tests on 61 crystals, our DFT code and VASP agreed within 0.05 eV on a centre and 1 point on a share nine times in ten, but another choice of orbitals often changes a share by 10 to 60% of itself, and typically moves a centre by 0.1 eV, or by 0.3 for an early metal's d and 0.7 for a metal's p."}, "notes": ["Our DFT code projects the states on free atoms' orbitals, made orthogonal by Löwdin's method, and our own script averages over energy, so counts and shares are approximate.", "A shell's centre is the mean energy of the middle 80% of its filled states, over all its element's atoms, and its marks are the means around their 10% and 90% points. Its count includes its share of the bonds, so a formally empty shell has one too.", "Energies are from the Fermi level, and states are counted down to −12 eV, or −17 for Y 4d. A shell may have gaps between its marks, so its centre is a mean and needn't be a level. Weight in a distant band can pull a mark far out, and the centre too.", "Densities of states are of both spins, and are converged to about 5%, except beside narrow peaks and in dips. Those at the Fermi level are averaged over about 0.1 eV, so beside a steep edge they take in its tail.", "The rest of the states lies in shells that aren't named, such as most elements' outer s, or in no orbital, as between the atoms. Most metals' empty p shells aren't projected on, so their neighbours' counts and shares take in part of that weight.", "The d shell of Y is wide enough to take in part of the neighbours' states, so its weight in the filled states and at the Fermi level can be too high.", "The remaining notes are on the crystal's structure and ground state.", "r²SCAN can give a metal moments that are too large, or that the real one lacks, and can choose the wrong order."], "caution": "The crystal's structure or ground state is in some doubt; see the notes after the results.", "structure": {"cell": {"a": 3.631, "c": 15.963}, "sites": [["Y", "1a", 0, 0, 0], ["Y", "2g", 0, 0, 0.2265], ["Y", "2h", 0.5, 0.5, 0.3865], ["Ag", "1b", 0, 0, 0.5], ["Ag", "2h", 0.5, 0.5, 0.1156]], "relaxed_in": "r²SCAN", "starting_structure": "a calculated one from the Alexandria database"}, "values": {"filled_shells": {"Y 4d": {"electrons_per_atom": 2.1, "centre_eV": -1.37, "lower_mark_eV": -4.4, "upper_mark_eV": -0.2}, "Ag 4d": {"electrons_per_atom": 9.7, "centre_eV": -5.2, "lower_mark_eV": -5.5, "upper_mark_eV": -4.8}}, "states_at_the_fermi_level_per_eV_per_atom": 0.62, "mean_states_per_eV_per_atom_in_ranges_from_the_fermi_level": {"−1.5 to 0 eV": 0.76, "−0.3 to 0 eV": 0.79, "0 to 0.3 eV": 0.69, "0 to 1.5 eV": 0.92}, "shares_at_the_fermi_level_percent": {"Y 4d": 74, "Ag 4d": 3, "the rest": 23}, "states_at_the_fermi_level_per_eV_per_atom_of_its_element": {"Y 4d": 0.73, "Ag 4d": 0.047}}, "ground_state": {"method": "r²SCAN", "program": "our DFT code", "energy_above_hull_meV_per_atom": 20, "magnetic_order": "antiferromagnetic", "kind_of_order_is_decided_in_this_method": false}, "notes_on_the_results": {"notes": ["Within 1.5 eV of the Fermi level the density of states, per eV and atom and averaged over about 0.1 eV, is highest (1.36) at +0.55 eV. Within 1.5 eV of the Fermi level it is lowest (0.45) at the lower end of that range.", "The remaining notes are on the crystal's structure and ground state.", "The magnetic order is undecided, since the lowest states are too close to rank with confidence."]}, "run_times": {"this_property": ["Our DFT code, r²SCAN single point with density of states (16 atoms, 300 k-points, 972-point k-mesh for the density of states, spin-polarised): 73 s on 16 vCPUs (AMD EPYC)."]}}